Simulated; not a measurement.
{"formula": "PdPt4Se8", "space_group": "R-3m", "property": "optical response and colour of a metal", "method": {"name": "r²SCAN", "program": "dft", "known_error": "In our tests on 21 metals, its reflectance near 633 nm missed the measured one by 4 percentage points in the median, but by 19 to 28 in copper, TiN and AuAl₂, and in an earlier test by 38 in VN."}, "notes": ["The spectrum is that of independent particles, without local fields or spin–orbit coupling. The free electrons' damping isn't calculated, but taken as 0.1 eV. The transitions between bands are smeared by 0.1 eV, and their lifetimes, which would smooth peaks and dips, are left out.", "A reflectance is a flat surface's at normal incidence, and the colour is that of its mirror reflection in daylight. They and ε are means over polarisations. The film is free-standing and has that mean ε, and the sunlight is AM1.5G. The sphere is far smaller than the wavelength, and a value for a range is a mean over photon energy.", "The lowest plasmon is taken as the first energy at which ε₁ rises through zero with an ε₂ under 2, or under 5 if that zero is sharp. The strongest peak of energy loss can lie far higher. Over 8 eV ε₁ often grazes zero, so the plasmon can be many eV wide, and another zero could have counted. Its energy hasn't been tested against measurement."], "values": {"unscreened_plasma_energy_of_free_electrons_eV": 2.69, "least_unscreened_plasma_energy_over_polarisations_eV": 2.2, "polarisation_of_plasmon_and_onset": "across c", "lowest_plasmon_eV": 19.88, "interband_onset_eV": null, "reflectance_percent": {"450 nm": 48, "550 nm": 46, "633 nm": 46, "650 nm": 45}, "permittivity_at_633_nm": {"ε1": 6.1, "ε2": 16}, "interband_ε2": {"0.5 eV": 18, "0.75 eV": 27, "1 eV": 22, "1.25 eV": 14, "1.5 eV": 17, "2 eV": 16, "3 eV": 10, "5 eV": 4.7}, "colour_CIELAB": {"L*": 74, "a*": 1, "b*": -1, "C*": 1}, "sunlight_absorbed_by_an_opaque_piece_percent": 52, "daylight_through_a_10_nm_film_percent": 28, "width_of_hyperbolic_range_eV": 0.0, "absorption_of_a_small_sphere_in_water_um2_per_um3": {"400 to 700 nm": 17, "700 to 1350 nm": 6.1}, "mean_interband_ε2_from_800_to_2500_nm": 20}, "structure": {"cell": {"a": 7.424, "c": 18.385}, "sites": [["Pd", "3a", 0, 0, 0], ["Pt", "3b", 0, 0, 0.5], ["Pt", "9d", 0.5, 0, 0.5], ["Se", "6c", 0, 0, 0.2387], ["Se", "18h", 0.1611, 0.8389, 0.0933]], "relaxed_in": "r²SCAN", "starting_structure": "a calculated one from the Alexandria database"}, "ground_state": {"method": "r²SCAN", "program": "dft", "energy_above_hull_meV_per_atom": 57, "magnetic_order": "none"}, "notes_on_the_results": {"notes": ["The free electrons' plasma energy is 2.69 eV (2.9 across c and 2.2 along c). The plasmon is given for light polarised across c, where the crystal conducts best. That polarisation's ε₁ first rises through zero at 0.62 eV, but with an ε₂ of 24 that is too damped to count as a plasmon. The lowest zero that is sharp, or has little loss, is the plasmon at 19.88 eV.", "Up to 8 eV, the mean ε₂ of the transitions between bands has local peaks of 29 at 0.8 eV, 18 at 1.6 eV and 7.6 at 6.7 eV. For light polarised across c, the ε₂ of the transitions between bands is already over 1 at 0.3 eV, the lowest energy that is looked at, so no onset is given. A clear window, in which it stays under 1 just above the plasmon, is looked for only where the plasmon lies under 5 eV.", "At 633 nm, depending on the polarisation, it reflects 46% across c and 44% along c, a contrast of 2 points.", "The absorption of a small sphere of it in water has no strong, clear peak between 0.5 and 5 eV, but rises to 50 μm² per μm³ by 5 eV. The sphere's plasmon needs ε₁ near −3.5 and a small ε₂.", "From 3.85 eV to 4.79 eV, ε₁ is negative for one polarisation and positive for another, and that is the widest of several such stretches. But to count as hyperbolic it has to be larger in size than ε₂ in both, and no such range is 0.05 eV wide. Within that stretch it comes nearest at 4.24 eV, where ε is −1.4 + 7.3i across c and 1.6 + 3.2i along c."]}, "run_times": {"this_property": ["r²SCAN single point with independent-particle optics (13 atoms, 6×6×6 k-mesh, 218 bands, k·p interpolation between the k-points): 2.0 min on 4 vCPUs (AMD EPYC)."]}}